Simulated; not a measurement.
{"formula": "Ba2MgZrSe5", "space_group": "Cmc2_1", "property": "phonon spectrum", "method": {"name": "harmonic phonons by finite displacements in r²SCAN+rVV10", "program": "The DFT code for the forces and phonopy 4.13 for the interpolation, with our own scripts for the force constants and sums", "known_error": "In our tests of r²SCAN on insulators without moments, the highest optical frequency at Γ, without any longitudinal shift, was typically 1.3% from the measured one (91 crystals) and the entropy at 298 K 1.2% (62), with nine in ten within about 6 and 4%, but one soft polar mode was 30% too low."}, "notes": ["The force constants are from frozen waves at 6 distinct wavevectors, on a superlattice that is at least 8 Å across.", "The LO–TO splitting is from Born charges and ε∞ found by perturbation theory with r²SCAN.", "The optical frequencies at Γ are without the shift of the longitudinal modes.", "On a superlattice under 10 Å across the displacements may be off by 5% or more, since it has few of the long waves on which they rest.", "The sums over the modes are given whether or not the crystal survives to each temperature, and leave out anharmonicity and thermal expansion.", "An instability between the calculated wavevectors could be missed, as could a weak one to a uniform strain.", "The Debye temperature is that of a Debye spectrum with the same mean frequency, and can lie far from the usual one, which rests on the sound waves.", "The dispersion's lines are in the reciprocal axes of the conventional cell, and run from Γ up to the wave that doubles the primitive cell. A point with * is interpolated, which is least sure for the lowest branches, and can make a real mode imaginary. At ζ = 0 the longitudinal modes have their shift for that direction. On a superlattice under 10 Å across, a low mode with * can be off by half or more, as one was in our test of HfVGe.", "Wavevectors q are in the reciprocal axes of the conventional cell. After ≡ comes the shortest equivalent one."], "caution": "The crystal's structure or ground state is in some doubt; see the notes after the results.", "values": {"has_imaginary_modes": false, "highest_frequency_cm-1": 360, "optical_frequencies_at_gamma_cm-1": [36, 40, 43, 49, 52, 52, 63, 66, 67, 69, 73, 73, 75, 84, 86, 88, 91, 96, 97, 101, 108, 112, 116, 117, 123, 127, 127, 131, 134, 139, 139, 140, 141, 148, 149, 154, 157, 163, 163, 176, 177, 181, 182, 211, 213, 219, 229, 305, 305, 346, 358], "highest_longitudinal_frequency_at_gamma_cm-1": 360, "frequencies_at_zone_boundary_cm-1": {"q = (0, 0, 1/2)": [25, 25, 27, 27, 42, 42, 45, 45, 57, 57, 65, 65, 69, 69, 79, 79, 81, 81, 97, 97, 98, 98, 103, 103, 115, 115, 121, 121, 130, 130, 132, 132, 139, 139, 141, 141, 150, 150, 157, 157, 164, 164, 178, 178, 184, 184, 213, 213, 228, 228, 305, 305, 357, 357], "q = (1, 0, 0) ≡ (0, 1, 0)": [26, 34, 36, 37, 38, 42, 44, 52, 54, 54, 58, 61, 66, 73, 73, 78, 82, 83, 90, 92, 100, 100, 106, 112, 112, 113, 117, 121, 128, 130, 132, 133, 138, 138, 140, 141, 143, 147, 152, 154, 166, 171, 176, 177, 184, 184, 214, 226, 239, 255, 305, 305, 346, 359], "q = (1, 0, 1/2) ≡ (0, 1, 1/2)": [34, 34, 36, 36, 40, 40, 47, 47, 53, 53, 59, 59, 73, 73, 75, 75, 81, 81, 91, 91, 100, 100, 107, 107, 115, 115, 119, 119, 128, 128, 132, 132, 139, 139, 139, 139, 145, 145, 157, 157, 167, 167, 177, 177, 184, 184, 221, 221, 244, 244, 305, 305, 353, 353], "q = (1/2, 1/2, 0)": [45, 46, 59, 61, 62, 67, 67, 74, 76, 76, 80, 82, 82, 84, 89, 91, 95, 96, 103, 103, 108, 116, 117, 117, 120, 122, 124, 127, 128, 131, 133, 134, 136, 138, 141, 143, 153, 154, 157, 158, 167, 168, 175, 177, 181, 182, 203, 204, 220, 220, 315, 318, 339, 339], "q = (1/2, 1/2, 1/2)": [46, 46, 60, 60, 66, 66, 70, 70, 77, 77, 79, 79, 84, 84, 88, 88, 96, 96, 103, 103, 112, 112, 118, 118, 123, 123, 125, 125, 129, 129, 134, 134, 136, 136, 142, 142, 154, 154, 157, 157, 167, 167, 177, 177, 180, 180, 203, 203, 220, 220, 317, 317, 339, 339]}, "dispersion_cm-1": {"(ζ, 0, 0)": {"ζ = 0": [0, 0, 0, 36, 40, 49, 52, 52, 58, 63, 66, 67, 73, 73, 75, 84, 86, 88, 90, 91, 97, 101, 108, 113, 116, 117, 120, 123, 127, 127, 131, 135, 139, 139, 141, 148, 149, 154, 157, 163, 163, 175, 177, 181, 182, 201, 211, 213, 219, 229, 305, 317, 346, 358], "ζ = 1/2*": [45, 46, 59, 61, 63, 65, 67, 72, 76, 78, 80, 81, 84, 86, 89, 90, 96, 96, 100, 103, 108, 116, 118, 118, 120, 121, 125, 126, 130, 130, 133, 134, 135, 138, 142, 143, 153, 155, 157, 157, 166, 169, 175, 177, 180, 182, 203, 204, 220, 221, 315, 318, 339, 339], "ζ = 1": [26, 34, 36, 37, 38, 42, 44, 52, 54, 54, 58, 61, 66, 73, 73, 78, 82, 83, 90, 92, 100, 100, 106, 112, 112, 113, 117, 121, 128, 130, 132, 133, 138, 138, 140, 141, 143, 147, 152, 154, 166, 171, 176, 177, 184, 184, 214, 226, 239, 255, 305, 305, 346, 359]}, "(0, ζ, 0)": {"ζ = 0": [0, 0, 0, 36, 40, 43, 49, 52, 52, 63, 66, 69, 69, 73, 73, 77, 84, 87, 88, 92, 96, 98, 101, 108, 113, 116, 117, 123, 127, 127, 131, 134, 139, 139, 139, 142, 148, 149, 156, 157, 163, 172, 175, 181, 181, 191, 211, 219, 229, 255, 305, 305, 346, 360], "ζ = 1/2*": [18, 20, 29, 37, 39, 43, 45, 49, 53, 59, 60, 65, 66, 74, 76, 79, 83, 84, 87, 90, 98, 100, 102, 112, 112, 116, 117, 122, 126, 130, 131, 134, 138, 138, 140, 141, 146, 147, 154, 155, 164, 171, 177, 179, 182, 185, 217, 223, 232, 255, 305, 305, 346, 360], "ζ = 1": [26, 34, 36, 37, 38, 42, 44, 52, 54, 54, 58, 61, 66, 73, 73, 78, 82, 83, 90, 92, 100, 100, 106, 112, 112, 113, 117, 121, 128, 130, 132, 133, 138, 138, 140, 141, 143, 147, 152, 154, 166, 171, 176, 177, 184, 184, 214, 226, 239, 255, 305, 305, 346, 359]}, "(0, 0, ζ)": {"ζ = 0": [0, 0, 0, 36, 43, 43, 49, 52, 52, 65, 66, 67, 69, 73, 75, 77, 84, 86, 91, 93, 96, 97, 101, 108, 113, 116, 120, 123, 127, 131, 133, 134, 139, 139, 141, 144, 149, 149, 154, 158, 163, 166, 177, 179, 182, 186, 213, 213, 226, 229, 305, 305, 356, 358], "ζ = 1/4*": [13, 15, 22, 34, 36, 43, 49, 50, 57, 60, 62, 68, 69, 72, 75, 79, 82, 84, 95, 95, 97, 99, 100, 107, 113, 116, 120, 122, 128, 131, 132, 134, 139, 139, 141, 143, 149, 150, 155, 158, 163, 166, 177, 179, 183, 185, 213, 213, 226, 229, 305, 305, 356, 358], "ζ = 1/2": [25, 25, 27, 27, 42, 42, 45, 45, 57, 57, 65, 65, 69, 69, 79, 79, 81, 81, 97, 97, 98, 98, 103, 103, 115, 115, 121, 121, 130, 130, 132, 132, 139, 139, 141, 141, 150, 150, 157, 157, 164, 164, 178, 178, 184, 184, 213, 213, 228, 228, 305, 305, 357, 357]}}, "density_of_states": {"bin_width_cm-1": 20, "percent_of_modes": [0, 2, 9, 12, 12, 12, 15, 12, 9, 2, 4, 3, 0, 0, 0, 4, 1, 3]}, "mean_frequency_cm-1": 135, "mean_frequency_by_element_cm-1": {"Ba": 87, "Mg": 249, "Zr": 134, "Se": 131}, "debye_temperature_of_the_mean_frequency_K": 258, "widest_gap_cm-1": 50, "branch_groups": [{"branches": 50, "range_cm-1": [0, 255], "kinetic_energy_percent": {"Se": 59, "Ba": 24, "Zr": 12}}, {"branches": 2, "range_cm-1": [305, 318], "kinetic_energy_percent": {"Mg": 81, "Se": 16}}, {"branches": 2, "range_cm-1": [339, 360], "kinetic_energy_percent": {"Mg": 84, "Se": 15}}], "zero_point_energy_meV_per_atom": 25.0, "vibrational_free_energy_meV_per_atom": {"50 K": 24, "100 K": 18, "200 K": -6, "298 K": -42, "600 K": -196, "1000 K": -460}, "vibrational_entropy_J_per_K_mol_atoms": {"50 K": 5.9, "100 K": 15.9, "200 K": 30.4, "298 K": 39.7, "600 K": 56.7, "1000 K": 69.4}, "isochoric_heat_capacity_J_per_K_mol_atoms": {"50 K": 10.4, "100 K": 18.3, "200 K": 22.7, "298 K": 23.9, "600 K": 24.7, "1000 K": 24.8}, "isochoric_specific_heat_at_298_K_J_per_g_K": 0.274, "mean_on_site_force_constant_N_per_m": {"Ba": 72, "Mg": 103, "Zr": 120, "Se": 92}, "rms_displacement_along_one_axis_at_298_K_Å": {"Ba": 0.111, "Mg": 0.123, "Zr": 0.11, "Se": 0.103}, "rms_displacement_along_one_axis_at_0_K_Å": {"Ba": 0.041, "Mg": 0.062, "Zr": 0.043, "Se": 0.044}, "rms_displacement_by_axis_at_298_K_Å": {"Ba": {"a": 0.095, "b": 0.113, "c": 0.124}, "Mg": {"a": 0.108, "b": 0.138, "c": 0.121}, "Zr": {"a": 0.115, "b": 0.097, "c": 0.116}, "Se": {"a": 0.098, "b": 0.103, "c": 0.107}}}, "structure": {"cell": {"a": 4.189, "b": 18.417, "c": 13.256}, "sites": [["Ba", "4a", 0, 0.1082, 0], ["Ba", "4a", 0, 0.1295, 0.3767], ["Mg", "4a", 0, 0.4437, 0.2363], ["Zr", "4a", 0, 0.2114, 0.6672], ["Se", "4a", 0, 0.0637, 0.6296], ["Se", "4a", 0, 0.2833, 0.0335], ["Se", "4a", 0, 0.3057, 0.3058], ["Se", "4a", 0, 0.3524, 0.6836], ["Se", "4a", 0, 0.4978, 0.9049]], "relaxed_in": "r²SCAN+rVV10", "starting_structure": "a calculated one from the Alexandria database"}, "ground_state": {"method": "r²SCAN+rVV10", "program": "dft", "energy_above_hull_meV_per_atom": 38, "magnetic_order": "none"}, "notes_on_the_results": {"notes": ["The zone's boundary is listed only where a wave doubles the cell. The softest mode there has 48% of its kinetic energy on Se, 38% on Ba and 12% on Zr, and moves the atoms mostly along b.", "The remaining notes are on the crystal's structure and ground state.", "At its size, the gap in r²SCAN+rVV10 is typically 20 to 40% too narrow, by our tests, and can be under half the real one."]}, "run_times": {"this_property": ["r²SCAN+rVV10 single point, 145 runs: from 14 s (18 atoms, 64 k-points) to 2.8 min (36 atoms, 32 k-points) on 16 vCPUs, summing to 2.5 h.", "r²SCAN DFPT permittivity and Born charges with their ground state (18 atoms, 81 k-points, further k-points of its own for the field's response): 3.3 min on 16 vCPUs (Intel Xeon).", "phonopy, phonon spectrum and thermal properties from given force constants (18 atoms): 4 s on 4 vCPUs (AMD EPYC).", "phonopy, phonon density of states from given force constants (18 atoms): 2 s on 4 vCPUs (AMD EPYC).", "phonopy, phonon dispersion from given force constants (18 atoms): 2 s on 4 vCPUs (AMD EPYC).", "Together these used 41 vCPU-hours."]}}